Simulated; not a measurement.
{"formula": "MgTe6O13", "space_group": "R-3", "property": "relaxed structure and formation energy", "method": {"name": "r²SCAN", "program": "our DFT code", "known_error": "On oxides and halides in our tests, it missed measured formation enthalpies by 0.07 eV per atom and volumes by 1% on average. Its competing phases and elements may have used any of our builds. Put on one zero, their energies agreed within 0.13 meV per atom in nine of ten, but about one magnetic run in fifty ended in another state."}, "notes": ["A learned potential took the relaxation's first steps, and DFT finished it. No distortion of lower symmetry was looked for, except any that an order of spins or orbitals brings, so the crystal may be unstable against one.", "The values with spin–orbit coupling rest on a further run, with no atom moved. All the others leave it out. In our tests on six compounds, our DFT code and VASP differed by 0.01 eV per atom on average in the coupling's effect on the formation energy.", "The hull is built from a list of measured and predicted phases of these elements, in the same method. Most of those were relaxed by a learned potential and then loosely by DFT, which in a few left the potential's cell as it was.", "A label such as Te1 counts that element's sites, in the structure's order.", "The formation energy is relative to hcp Mg, trigonal Te and O₂ molecules.", "Our list of phases has no other structure of this formula, so none was compared.", "The gap in r²SCAN is typically 20 to 30% too narrow, by our tests."], "structure": {"cell": {"a": 10.205, "c": 19.148}, "sites": [["Mg", "6c", 0, 0, 0.2434], ["Te", "18f", 0.0624, 0.2321, 0.9088], ["Te", "18f", 0.0832, 0.238, 0.4042], ["O", "6c", 0, 0, 0.412], ["O", "18f", 0.0021, 0.2524, 0.5528], ["O", "18f", 0.0516, 0.1921, 0.8136], ["O", "18f", 0.055, 0.183, 0.0693], ["O", "18f", 0.091, 0.8873, 0.307]], "relaxed_in": "r²SCAN", "before_relaxation": {"source": "a measured one from the Crystallography Open Database", "space_group": "R-3", "cell": {"a": 10.168, "c": 18.97}, "sites": [["Mg", "6c", 0, 0, 0.244], ["Te", "18f", 0.0615, 0.2319, 0.9092], ["Te", "18f", 0.0824, 0.2376, 0.4048], ["O", "6c", 0, 0, 0.4137], ["O", "18f", 0.001, 0.2517, 0.5518], ["O", "18f", 0.0513, 0.1926, 0.8136], ["O", "18f", 0.0547, 0.1835, 0.0685], ["O", "18f", 0.0902, 0.8871, 0.3075]]}}, "values": {"formation_energy_eV_per_atom": -1.278, "energy_above_hull_meV_per_atom": 1, "cohesive_energy_eV_per_atom": 3.89, "band_gap_eV": 3.51, "gap_is_direct": false, "least_direct_gap_eV": 3.6, "density_g_per_cm3": 5.76, "volume_Å3_per_atom": 14.39, "magnetic_order": "none", "formation_energy_with_spin_orbit_eV_per_atom": -1.261, "band_gap_with_spin_orbit_eV": 3.45, "least_direct_gap_with_spin_orbit_eV": 3.52, "dimensions_of_bonding": 3, "is_polar": false, "nearest_neighbours_Å": {"Te–O": 1.86, "Mg–O": 2.07}, "neighbours": {"Mg": "6 O (3 at 2.07 and 3 at 2.18 Å) [MgO₆ octahedron, angles 77 to 99°]", "Te1 and Te2": "4 O at 1.86 to 2.22 Å", "O1": "3 Te at 2.14 Å", "O2": "2 Te at 1.86 and 2.22 Å (131° apart)", "O3": "1 Te at 1.86 Å and 1 Mg at 2.07 Å", "O4": "2 Te at 1.93 and 2.03 Å (137° apart)", "O5": "2 Te at 1.94 and 2.18 Å and 1 Mg at 2.18 Å"}, "lowest_mixture_of_other_formulas": [{"formula": "TeO2", "space_group": "P4_32_12", "share_of_atoms": 0.675, "formation_energy_eV_per_atom": -1.056, "structure_is_from": "the Materials Project"}, {"formula": "Mg2Te3O8", "space_group": "C2/c", "share_of_atoms": 0.325, "formation_energy_eV_per_atom": -1.742, "structure_is_from": "the Materials Project"}], "energy_above_that_mixture_meV_per_atom": 1}, "measured": ["Measured at 295 K: a = 10.168 Å and c = 18.970 Å (Shirkhanlou and Weil, Acta Crystallographica E, 2013; COD 2237539). The relaxed volume is 1.7% larger. In the measured cell, the relaxed fractional coordinates put every atom within 0.04 Å of its measured place.", "The measured enthalpy of formation is −1.309 eV per atom, at 298 K, by acid-solution calorimetry, taken here to be of the form with space group R-3 (Majzlan et al., Geochemistry, 2022).", "A measured enthalpy of formation is usually for about 298 K, and from the elements in their standard states. It includes zero-point motion and the heat that the compound and its elements take up from 0 K, which a calculated formation energy leaves out.", "Measured: formation enthalpy -2526 kJ/mol, or -1.309 eV per atom (at 298 K, by acid-solution calorimetry).", "Measured: formation enthalpy -2526 kJ/mol (at 298 K, by acid-solution calorimetry).", "Measured: volume 14.15 Å³/atom (295 K, diffraction)."], "notes_on_the_results": {"notes": ["Through its 6 O, Mg shares corners with 9 Te. Through its 4 O, Te1 shares corners with 1 Mg and 3 Te (Te–O–Te 131 to 137°). Through its 4 O, Te2 shares an edge with 1 Te, and corners with 2 Mg and 3 Te (Te–O–Te 120 to 131°).", "The relaxed crystal is itself among the listed phases, and the Materials Project or the COD lists a sample in its space group.", "No moments survive from a start with parallel spins.", "The band gap is indirect, from a point near k = (0.4, 0.18, 0.49) to the zone-boundary point k = (0, 0, 1.5). The least direct gap lies at a point near k = (0.6, −0.35, 0.51). Here k is in the reciprocal axes of the conventional cell."]}, "run_times": {"relaxation_and_ground_state": ["The learned potential PET-MAD, first guess at the structure, which DFT may not use (40 atoms): 12 s on 4 vCPUs (AMD EPYC).", "Our DFT code, r²SCAN single point, 2 runs (40 atoms): 13 s (3×3×3 k-mesh, spin-polarised) and 14 s (81 k-points) on 16 vCPUs (AMD EPYC).", "Our DFT code, r²SCAN single point (40 atoms, 16 k-points): 15 s on 4 vCPUs (AMD EPYC).", "Our DFT code, r²SCAN relaxation (40 atoms, 3×3×3 k-mesh, 9 steps): 18 s on 16 vCPUs (AMD EPYC).", "Our DFT code, r²SCAN single point with band energies, 4 runs (40 atoms, 3×3×3 k-mesh): from 20 s (bands at 36 k-points) to 25 s (bands at 57 k-points) on 16 vCPUs (AMD EPYC), summing to 88 s.", "Our DFT code, r²SCAN+SOC single point with band energies (40 atoms, 16 k-points, bands at 11 k-points): 37 s on 16 vCPUs (AMD EPYC).", "Together these used 47 vCPU-minutes."]}}